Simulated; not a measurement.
{"title": "HCl breaking the Ge–Ge back bond of (*Ge)(*GeH)₂GeCl, on Ge(110), with one H on each top Ge atom", "sort": "cleavage of a back bond", "process": "chemical etching, by neutral molecules or atoms in a vacuum, with no ions, light or solvent", "equation": "(*Ge)(*GeH)₂GeCl + HCl(g) → (*GeH)₂GeCl₂ + *GeH", "notation": "A star marks an atom that is bound to the rest of the solid, a dot a dangling bond, and (g) one molecule or atom in the gas.", "surface": "Ge(110), with one H on each top Ge atom. On the reacting Ge atom, Cl took the place of H.", "molecules": ["HCl, hydrogen chloride"], "series": [{"series": "A molecule breaks one of a surface atom's bonds (the proton's relay: none; the surface: Ge(110), with one H on each top Ge atom; the site: 1; the bond: to *Ge (a back bond); the atom's end groups: Cl; the atom's bonds to the solid: 3)", "what_changes": "the etchant", "here": "HCl"}, {"series": "A molecule breaks one of a surface atom's bonds (the etchant: HCl; the proton's relay: none; the surface: Ge(110), with one H on each top Ge atom; the site: 1; the atom's end groups: Cl; the atom's bonds to the solid: 3; the kind of bond: one to the solid)", "what_changes": "the bond", "here": "to *Ge (a back bond)"}, {"series": "A molecule breaks one of a surface atom's bonds (the etchant: HCl; the proton's relay: none; the surface: Ge(110), with one H on each top Ge atom; the site: 1; the bond: to *Ge (a back bond); the atom's bonds to the solid: 3)", "what_changes": "the atom's end groups", "here": "Cl"}, {"series": "A molecule breaks one of a surface atom's bonds (the etchant: HCl; the proton's relay: none; the atom's end groups: Cl; the atom's bonds to the solid: 3; the kind of bond: one to the solid)", "what_changes": "the surface and its site, and where an atom has unlike bonds the one that breaks", "here": "Ge(110), with one H on each top Ge atom; site 1; (*Ge)(*GeH)₂GeCl; bond to *Ge (a back bond)"}, {"series": "A molecule breaks one of a surface atom's bonds (the etchant: HCl; the proton's relay: none; the surface: Ge(110), with one H on each top Ge atom; the site: 1; the atom's end groups at first: Cl; the kind of bond: one to the solid; the earlier steps' gas: HCl)", "what_changes": "the number of earlier steps on that atom, and where an atom has unlike bonds the one that breaks", "here": "0, (*Ge)(*GeH)₂GeCl, bond to *Ge (a back bond)"}, {"series": "A molecule breaks one of a surface atom's bonds (the etchant: HX; the proton's relay: none; the surface: Ge(110), with one H on each top Ge atom; the site: 1; the bond: to *Ge (a back bond); the atom's end groups: X; the atom's bonds to the solid: 3)", "what_changes": "the halogen X", "here": "Cl"}], "method": {"slab": "The slab was cut from the bulk crystal, with 5 atomic layers and an H-capped back. The lowest layer and its H are held. For this record DFT relaxed all but the 24 held atoms of the slab's 84 (Ge₆₀H₂₃Cl), in a periodic cell of 12.00 by 11.31 Å at 90° (1.36 nm²) that is 27.5 Å high. The cell's sides and the held atoms' places were set beforehand, with our DFT code, another plane-wave PAW code.", "dft": "Plane-wave PAW DFT in VASP 6.6.1, with a cutoff of 500 eV, a 2×2 mesh of k-points shifted from Γ by 0.5 and 0.5 of a step, Gaussian smearing of 0.01 eV and a dipole correction. Each gas is one molecule in a box, at the same cutoff. The PAW datasets are VASP's Cl_h, Ge_GW, Ge_d and H_GW, whose projectors are applied in real space on slabs. Of an element's two, the one with the d shell as valence is for its atoms in the bonds that the search named, those that leave, those bound to N, O or F before the step, and a gas's. Structures were converged on r²SCAN+rVV10's own forces, to 0.045 eV/Å unless a doubt says otherwise, by our optimiser, in which a learned potential only chooses the next point. Each energy is then a single point from a fresh start, with its total moment held at a whole number. Where a closed shell on a slab had orbitals that polarise easily, or a narrow gap, a start with opposed moments was tried too, and a triplet if that won, if the gap was narrow or, in r²SCAN+rVV10, if one atom had filled and empty levels close together. A molecule with a small gap was tried at other total moments. Other methods began from r²SCAN+rVV10's moments, and on a slab kept an open shell's total. The lowest state is given, and that search can miss a lower one. The values in HSE06-D3(BJ), rev-vdW-DF2 and RPBE are such single points on r²SCAN+rVV10's structures, and not those methods' own minima or saddles. RPBE has no dispersion term, so can put a state that dispersion binds, as it does a large adsorbed molecule, far too high. Short launches in RPBE start each run, seed its spins, and print the charges of r²SCAN+rVV10's orbitals, which they then hold still. Their energies and forces, of which VASP can warn, aren't used. HSE06's exact exchange is on VASP's coarser grid (PRECFOCK = Fast), which by an estimate puts about 1% of such cases off by 0.02 to 0.05 eV, or over 10% of a small value.", "search": "Paths were searched with the potential PET-MAD (PET-MAD-S 1.6, learned from r²SCAN without spin), with D3(BJ) added. From 1 choice of reacting atoms it relaxed 102 poses with the bonds half made, tried to climb from 8 of them to saddles, and drove the bonds from 10 other starts, and found 6 paths, repeats included. 2 of the lowest paths were then tried in DFT. The record gives one that runs downhill from the gas if there is one, and otherwise the lowest, preferring those without side reactions. Each saddle has a negative curvature in DFT, and was followed down on both sides. A lower path, or another reaction altogether, may exist. Any barrier between the gas and the path's start wasn't searched for in DFT. Beside those counts, a second search from 28 new starts, with another learned potential, offered DFT one further path. The lowest product was also sought by a second search, from new starts.", "clusters": "A value “on a cluster” is the slab's in HSE06-D3(BJ), plus the named method's less HSE06-D3(BJ)'s on H16Cl2Ge7, which is cut from each structure around the reacting atoms, with H on its 13 cut bonds. A gas is its own cluster. Those runs are PySCF's, all-electron and scalar-relativistic (X2C), with density fitting and no counterpoise correction. The functionals are in x2c-TZVPPall with added diffuse functions, and the VV10 and rVV10 terms are evaluated on densities that were converged without them. Whatever the cluster leaves out, such as most of a molecule's binding by dispersion, stays the hybrid's. As a test of the cut, the change from r²SCAN+rVV10 to HSE06-D3(BJ) in the barrier differs by 0.03 eV between cluster and slab, or 1% of that value. In six steps of deposition, ωB97M-V's values on a cluster lay a mean 0.07 eV (6%) from its values on the whole slab in our DFT code, mostly binding more, and 0.19 eV (25%) for one adsorption.", "zero_point_terms": "They are harmonic, from the vibrations of 12 atoms at and around the reacting bonds, with all the others held. DFT's are from central differences of 0.03 Å, which soften the turning of an X–H, so that a free H₂'s or HF's reads up to about 200i cm⁻¹. "}, "known_errors": ["Where 17 saddles from the same search were set against experiments, mostly for small molecules on silicon and metals, r²SCAN+rVV10's energy from the gas was off by 0.38 eV on average (70% of their mean size), and too low in 16. Against seven measured activation energies of eliminations from silanes, halodisilanes and germanes in the gas, r²SCAN+rVV10 with zero-point terms was off by 0.18 eV on average (8%), and missed our mark on the changes between like reactions (0.28 eV off, or about 100% of their mean size). On those molecules ωB97M-V (7%) and CCSD(T) (5%) met our marks. The highest step of one atom's removal didn't predict the measured activation energies of eight whole etches of Si and SiO₂, and missed our mark. Three of those, all by halogens or their atoms, had a stage for which no path to a stable product was found, and the other five were off by 0.8 eV on average (about 80%). These checks, and any counts of repeated searches, are from calculations in our DFT code, another code. The quickest 26 of 28 steps that were searched afresh in both codes had the same sort of outcome, though in one a search found only a part of the path. Their r²SCAN+rVV10 barriers and other energies differed by a mean 0.018 eV (under 2%), and by at most 0.05 eV but for two reaction energies (0.13 and 0.28 eV), whose searches probably found different products. The other 2 weren't compared.", "In a random 44 steps with a whole barrier, a harder search from another seed moved that by a mean 0.04 eV (3%), and lowered no highest saddle by over 0.05 eV, but in two it found only a barrier 0.3 or 0.5 eV (5 or 48%) higher. Of eight with a partial or stray path, it lowered one by 1.05 eV (75% of those barriers' mean). Of 11 with no barrier, it gave a saddle in one. ", "Energies are electronic ones, extrapolated to no smearing, with no zero-point, thermal or entropy terms and no spin–orbit coupling. They hold for this slab and coverage, and the slab's size wasn't varied for this case."], "reacting_bonds": {"mechanism_searched": "The reacting Ge atom gains Cl, and the Ge atom from which it parts gains H.", "site_and_mechanism": "directly", "bonds_to_form": ["Ge49–Cl85", "Ge45–H86"], "bonds_to_break": ["Cl85–H86", "Ge49–Ge45"]}, "outcome": "One saddle was found on the path.", "values": [{"quantity": "barrier", "definition": "The energy of the saddle less that of the path's start.", "eV": {"r²SCAN+rVV10": 1.94, "HSE06-D3(BJ)": 1.98, "rev-vdW-DF2": 1.7, "RPBE": 1.93, "ωB97M-V on a cluster": 2.16}, "agreement": "The slab's 3 methods with dispersion span 0.28 eV, or 14% of r²SCAN+rVV10's value.", "zero_point_term_to_add_eV": {"r²SCAN+rVV10": -0.04}}, {"quantity": "saddle's energy from the gas", "definition": "The energy of the saddle less that of the reactants apart. It's negative where the saddle lies below the gas's level.", "eV": {"r²SCAN+rVV10": 1.71, "HSE06-D3(BJ)": 1.75, "rev-vdW-DF2": 1.49, "RPBE": 1.95, "ωB97M-V on a cluster": 1.97}, "agreement": "The slab's 3 methods with dispersion agree on the sign, and span 0.26 eV, or 15% of r²SCAN+rVV10's value. RPBE, without dispersion, has the same sign as r²SCAN+rVV10.", "zero_point_term_to_add_eV": {"r²SCAN+rVV10": -0.01}}, {"quantity": "reverse barrier", "definition": "The energy of the saddle less that of the path's end.", "eV": {"r²SCAN+rVV10": 1.81, "HSE06-D3(BJ)": 1.77, "rev-vdW-DF2": 1.6, "RPBE": 1.78, "ωB97M-V on a cluster": 2.04}, "agreement": "The slab's 3 methods with dispersion span 0.21 eV, or 12% of r²SCAN+rVV10's value.", "zero_point_term_to_add_eV": {"r²SCAN+rVV10": -0.06}}, {"quantity": "adsorption energy", "definition": "The energy of the path's start less that of the reactants apart. It's negative where the gas binds, before it reacts. Only places near the reacting sites were searched.", "eV": {"r²SCAN+rVV10": -0.22, "HSE06-D3(BJ)": -0.23, "rev-vdW-DF2": -0.22, "RPBE": 0.02, "ωB97M-V on a cluster": -0.2}, "agreement": "The slab's 3 methods with dispersion agree on the sign, and span 0.01 eV, or 5% of r²SCAN+rVV10's value.", "zero_point_term_to_add_eV": {"r²SCAN+rVV10": 0.03}}, {"quantity": "reaction energy", "definition": "The energy of the path's end less that of the reactants apart. It's negative where the step releases energy. The product is the minimum in which this path ends, and may not be the lowest.", "eV": {"r²SCAN+rVV10": -0.1, "HSE06-D3(BJ)": -0.02, "rev-vdW-DF2": -0.11, "RPBE": 0.17, "ωB97M-V on a cluster": -0.07}, "agreement": "The slab's 3 methods with dispersion agree on the sign, and span 0.09 eV. RPBE, without dispersion, has the opposite sign to r²SCAN+rVV10.", "zero_point_term_to_add_eV": {"r²SCAN+rVV10": 0.04}}], "rate_constants": {"about": "log₁₀ of rates in s⁻¹ over one saddle at one site, by harmonic transition-state theory. Each takes its method's energies, and r²SCAN+rVV10's quantum vibrations of the atoms that the zero-point terms cover, with those under 50 cm⁻¹ raised to that. The spread is that of the methods with dispersion. It isn't the whole error, since tunnelling, other paths, anharmonic motion and the other atoms' entropy are left out. None is given where a barrier is too low for the theory, or from a molecule that the method binds by under 3kT. They haven't been checked against measurements, and aren't rates of growth or etching.", "tables": [{"of": "From the gas over the saddle. It's for a free site and an ideal gas at 1 Torr, and holds while adsorbed molecules mostly desorb again. None is given where they would mostly fill the site.", "rates": [{"celsius": 25, "log10_per_second": {"r²SCAN+rVV10": -25.4, "HSE06-D3(BJ)": -26.1, "rev-vdW-DF2": -21.6, "RPBE": -29.4, "ωB97M-V on a cluster": -29.7}, "spread_in_decades": 8.1}, {"celsius": 250, "log10_per_second": {"r²SCAN+rVV10": -12.9, "HSE06-D3(BJ)": -13.3, "rev-vdW-DF2": -10.8, "RPBE": -15.2, "ωB97M-V on a cluster": -15.4}, "spread_in_decades": 4.6}, {"celsius": 600, "log10_per_second": {"r²SCAN+rVV10": -6.2, "HSE06-D3(BJ)": -6.4, "rev-vdW-DF2": -4.9, "RPBE": -7.5, "ωB97M-V on a cluster": -7.6}, "spread_in_decades": 2.7}]}, {"of": "From the path's start over the saddle. The molecule can desorb instead, so this doesn't rank gases by how readily they react.", "rates": [{"celsius": 25, "log10_per_second": {"r²SCAN+rVV10": -19.9, "HSE06-D3(BJ)": -20.6, "rev-vdW-DF2": -16.0, "RPBE": null, "ωB97M-V on a cluster": -23.7}, "spread_in_decades": 7.7}, {"celsius": 250, "log10_per_second": {"r²SCAN+rVV10": -6.1, "HSE06-D3(BJ)": -6.5, "rev-vdW-DF2": -3.9, "RPBE": null, "ωB97M-V on a cluster": -8.3}, "spread_in_decades": 4.4}]}, {"of": "Backwards from the path's end over the saddle.", "rates": [{"celsius": 25, "log10_per_second": {"r²SCAN+rVV10": -16.6, "HSE06-D3(BJ)": -16.0, "rev-vdW-DF2": -13.1, "RPBE": -16.0, "ωB97M-V on a cluster": -20.5}, "spread_in_decades": 7.4}, {"celsius": 250, "log10_per_second": {"r²SCAN+rVV10": -3.6, "HSE06-D3(BJ)": -3.2, "rev-vdW-DF2": -1.6, "RPBE": -3.3, "ωB97M-V on a cluster": -5.8}, "spread_in_decades": 4.2}, {"celsius": 600, "log10_per_second": {"r²SCAN+rVV10": 3.3, "HSE06-D3(BJ)": 3.5, "rev-vdW-DF2": 4.5, "RPBE": 3.5, "ωB97M-V on a cluster": 2.0}, "spread_in_decades": 2.5}]}]}, "notes": ["A separate search over sites and conformers found no product of this equation alone that lies more than 0.05 eV below this path's."], "states": {"about": "All of these are r²SCAN+rVV10's, unless a key names another method. An atom's number is its place in the cell, and a bonded neighbour is any atom within about 1.3 times the sum of the covalent radii, which at a saddle can be a mere contact. Energies count from the surface before the step, with any arriving gas far away. An imaginary wavenumber is from DFT's curvature along a direction that the optimiser's model gave, so its size is roughly a lower limit. Stiff vibrations are the harmonic ones above 1300 cm⁻¹, of the atoms around the reacting bonds alone. A slab's gap and edges are those of the whole thin slab at its k-points, surface states and underside included, so they aren't the material's own. Those points omit Γ, so they can overstate even the slab's gap, and serve only to compare states. Where a molecule has no bound empty level, its LUMO is a state of its box. The dipole is the whole cell's, and is positive where its positive end is on top. Bader's charges are left out where their basins were doubtful, and on a slab with covalent bonds between like atoms, where their signs can mislead. Hirshfeld's are on another scale, and are usually several times smaller. ", "in_order": [{"state": "the surface before the step", "is": "a minimum", "lengths_Å": {"Ge49–Ge45": 2.44}, "stiff_vibrations_per_cm": [2070, 2076], "bonded_neighbours_Å": {"Ge45": "Ge49 2.44, Ge39 2.45, Ge37 2.45, Ge28 2.45", "Ge49": "Cl84 2.21, Ge55 2.43, Ge57 2.43, Ge45 2.44"}, "hirshfeld_charges_e": {"Ge45": 0.0, "Ge49": 0.1}, "gap_eV": {"r²SCAN+rVV10": 2.13, "HSE06-D3(BJ)": 2.47}, "band_edges_from_the_vacuum_eV": {"r²SCAN+rVV10": {"highest_filled": -5.2, "lowest_empty": -3.07}, "HSE06-D3(BJ)": {"highest_filled": -5.38, "lowest_empty": -2.9}}, "dipole_e_Å": -0.18}, {"state": "the arriving gas", "is": "a molecule of HCl", "lengths_Å": {"Cl85–H86": 1.28}, "stiff_vibrations_per_cm": [2979], "bonded_neighbours_Å": {"Cl85": "H86 1.28", "H86": "Cl85 1.28"}, "hirshfeld_charges_e": {"Cl85": -0.11, "H86": 0.11}, "homo_lumo_gap_eV": {"r²SCAN+rVV10": 7.79, "HSE06-D3(BJ)": 8.3}}, {"state": "the path's start", "is": "a minimum", "energy_eV": -0.22, "lengths_Å": {"Ge49–Cl85": 5.72, "Ge45–H86": 5.15, "Cl85–H86": 1.29, "Ge49–Ge45": 2.44}, "stiff_vibrations_per_cm": [2075, 2078, 2817], "bonded_neighbours_Å": {"Ge45": "Ge49 2.44, Ge39 2.45, Ge37 2.45, Ge28 2.46", "Ge49": "Cl84 2.23, Ge55 2.43, Ge57 2.43, Ge45 2.44", "Cl85": "H86 1.29", "H86": "Cl85 1.29"}, "hirshfeld_charges_e": {"Ge45": 0.0, "Ge49": 0.11, "Cl85": -0.09, "H86": 0.07}, "gap_eV": {"r²SCAN+rVV10": 2.11, "HSE06-D3(BJ)": 2.46}, "dipole_e_Å": -0.36}, {"state": "the saddle", "is": "a saddle", "energy_eV": 1.71, "lengths_Å": {"Ge49–Cl85": 2.64, "Ge45–H86": 2.23, "Cl85–H86": 1.34, "Ge49–Ge45": 3.15}, "angles_deg": {"H86–Cl85–Ge49": 73, "Ge45–Ge49–Cl85": 74, "Cl85–H86–Ge45": 158, "Ge49–Ge45–H86": 54}, "stiff_vibrations_per_cm": [2060, 2070, 2074], "bonded_neighbours_Å": {"Ge45": "Ge28 2.48, Ge39 2.49, Ge37 2.49", "Ge49": "Cl84 2.24, Cl85 2.64, Ge57 2.44, Ge55 2.44", "Cl85": "H86 1.34, Ge49 2.64", "H86": "Cl85 1.34"}, "hirshfeld_charges_e": {"Ge45": -0.06, "Ge49": 0.19, "Cl85": 0.05, "H86": 0.06}, "gap_eV": {"r²SCAN+rVV10": 1.19, "HSE06-D3(BJ)": 1.56}, "dipole_e_Å": -0.22}, {"state": "the path's end", "is": "a minimum", "energy_eV": -0.1, "lengths_Å": {"Ge49–Cl85": 2.19, "Ge45–H86": 1.54, "Cl85–H86": 2.79, "Ge49–Ge45": 4.04}, "stiff_vibrations_per_cm": [2046, 2070, 2073], "bonded_neighbours_Å": {"Ge45": "H86 1.54, Ge28 2.43, Ge37 2.44, Ge39 2.44", "Ge49": "Cl84 2.19, Cl85 2.19, Ge55 2.47, Ge57 2.47", "Cl85": "Ge49 2.19", "H86": "Ge45 1.54"}, "hirshfeld_charges_e": {"Ge45": 0.05, "Ge49": 0.21, "Cl85": -0.12, "H86": -0.08}, "gap_eV": {"r²SCAN+rVV10": 2.07, "HSE06-D3(BJ)": 2.43}, "dipole_e_Å": -0.41}]}, "structures": {"about": "Positions in Å of the reacting groups and the atoms that hold them, with the vacuum along +z. The minima and saddles are r²SCAN+rVV10's. The slab is periodic in its plane, so two bonded atoms may be printed a cell apart.", "the path's start": "Ge28 6.00 1.41 11.24; Ge37 3.99 -1.44 13.25; Ge39 8.01 -1.44 13.25; Ge45 6.00 -0.04 13.22; Ge49 6.00 1.49 15.13; Ge55 3.97 2.83 15.21; Ge57 8.03 2.83 15.21; Cl84 6.00 0.30 17.02; Cl85 6.01 -2.88 18.82; H86 6.01 -1.85 18.04", "the saddle": "Ge28 6.00 1.37 11.31; Ge37 4.08 -1.38 13.25; Ge39 7.92 -1.38 13.25; Ge45 6.00 0.19 13.50; Ge49 6.00 2.26 15.87; Ge55 3.76 3.01 15.24; Ge57 8.23 3.01 15.25; Cl84 6.00 3.03 17.98; Cl85 6.00 -0.12 17.00; H86 6.00 -0.32 15.67", "the path's end": "Ge28 6.00 1.41 11.19; Ge37 4.00 -1.43 13.24; Ge39 8.00 -1.43 13.24; Ge45 6.00 -0.04 13.14; Ge49 6.00 2.40 16.36; Ge55 3.84 3.01 15.34; Ge57 8.16 3.01 15.34; Cl84 6.00 3.52 18.23; Cl85 6.00 0.32 17.05; H86 6.00 0.94 14.33"}, "run_times": ["search for the step's paths with the learned potential PET-MAD and D3(BJ) (86 atoms): 2,311 s on 16 vCPUs (AMD EPYC).", "starts for a second search with the learned potential PET-MAD and D3(BJ) (86 atoms): 222 s on 8 vCPUs (AMD EPYC).", "searches for saddles and their ends with a learned potential, and not DFT (86 atoms): 49 s on one shared H100.", "single points on a second search's paths with the learned potential PET-MAD and D3(BJ) (86 atoms): 43 s on 4 vCPUs (AMD EPYC).", "search for the lowest product with the learned potential PET-MAD and D3(BJ) (86 atoms): 272 s on 16 vCPUs (AMD EPYC).", "first guesses at the step's saddles with the learned potential PET-MAD and D3(BJ) (86 atoms): 381 s on 16 vCPUs (AMD EPYC).", "relaxations with a learned potential, and not DFT (86 atoms): 30 s on one shared H100.", "checks of the proposed structures with the learned potential PET-MAD and D3(BJ) (86 atoms): 24 s on 8 vCPUs (AMD EPYC).", "single points of a molecule or a capped cluster in HSE06-D3(BJ), ωB97M-V, r²SCAN+rVV10, in a triple-zeta basis, in PySCF, 4 runs (23 to 25 atoms): 228 to 314 s each on 16 vCPUs (AMD EPYC, Intel Xeon).", "single points of a molecule or a capped cluster in HSE06-D3(BJ), ωB97M-V, r²SCAN+rVV10, in a triple-zeta basis, in PySCF (2 atoms): 6 s on 8 vCPUs (AMD EPYC)."]}